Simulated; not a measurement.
{"formula": "Sc3CoPd2", "space_group": "P4/mmm", "property": "electric field gradients and quadrupole couplings", "method": {"name": "r²SCAN", "program": "dft", "known_error": "In our tests on 74 crystals, none a known magnet or with a U, 83 quadrupole couplings lay typically 10% from the measured ones, but small ones can be far off, and in four salts with nearly degenerate d orbitals Fe's Mössbauer splittings were mostly 1.6 to 3 times too large."}, "notes": ["The gradients are those of the magnetic state, whose order, uneven filling of the orbitals or slight distortion can give a site a gradient or an asymmetry that the structure's symmetry forbids.", "The remaining notes are on the crystal's structure and ground state.", "r²SCAN puts the magnetic metals Cr, Fe and Co too low in energy beside many of their compounds, so one that has been made can seem unstable, most of all where that element is among its competing phases.", "r²SCAN can give a metal moments that are too large, or that the real one lacks, and can choose the wrong order."], "caution": "Some of these results are doubtful; see the notes after them.", "structure": {"cell": {"a": 3.233, "c": 9.834}, "sites": [["Sc", "1a", 0, 0, 0], ["Sc", "2g", 0, 0, 0.3446], ["Co", "1d", 0.5, 0.5, 0.5], ["Pd", "2h", 0.5, 0.5, 0.1675]], "relaxed_in": "r²SCAN", "starting_structure": "a calculated one from the Alexandria database"}, "values": {"sites": null}, "ground_state": {"method": "r²SCAN", "program": "dft", "energy_above_hull_meV_per_atom": 6, "magnetic_order": "antiferromagnetic"}, "notes_on_the_results": {"notes": ["The gradients are for atoms at rest. Vzz is the tensor's principal value of largest size, in 10²¹ V/m², and η its asymmetry. C_Q is the size of eQVzz/h, for ⁴⁵Sc, which has spin 7/2 and Q = −220 mb (Stone, IAEA, INDC(NDS)-0833, 2021). A site's number counts its element's sites in the structure's order. None is given as a value, since a gradient at Sc didn't settle.", "The gradient at Sc1 didn't settle, since its Vzz of about +0.28 changes by 0.11 on a coarser mesh of k-points.", "At Sc2, Vzz is under 0.005 in size, and is counted as zero, though the site's symmetry allows a gradient.", "Vzz at other sites: Co +1.55, Pd −2.88.", "At another element's site that isn't called unsure, a coarser mesh of k-points may change the gradient by up to a quarter, or by 0.04 × 10²¹ V/m² where it is small.", "The remaining notes are on the crystal's structure and ground state.", "Against the structure on which the magnetic orders were first compared, the lowest one's relaxation strains the crystal by up to 2.3%."]}, "run_times": {"this_property": ["r²SCAN single point with electric field gradients, 2 runs (12 atoms, spin-polarised): 40 s (484 k-points) and 51 s (900 k-points) on 16 vCPUs (AMD EPYC)."]}}